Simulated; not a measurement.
{"formula": "MgSiAsP", "space_group": "I2_12_12_1", "property": "point defect", "of": {"defect": "Tm on Mg's site"}, "method": {"name": "HSE06 supercell at one k-point, with the atoms held where r²SCAN left them after a search in PBEsol, and corrected for its size, with the 4f electrons of Tm held in the core, as many as Tm³⁺ has", "program": "VASP 6.6.1, with our DFT code for the band gap and the permittivities, and pydefect 0.10.1 for the correction", "known_error": "This sort of defect wasn't checked systematically, but donors' levels deeper than 0.1 eV were 0.3 eV from measured ones on average, and anion vacancies' 0.5 eV; any level at which the 4f shell of Tm gains or loses an electron is missing, and so is any charge that needs one."}, "notes": ["Charges from +1 to −3 were calculated, in a supercell of 48 atoms whose images lie 10.6 Å apart. There, at one mean-value k-point, away from Γ, VASP relaxed 23 defect structures with PBEsol, and then, with r²SCAN, the best at each charge that the defect held. A relaxation stops, often at its first step in the second functional, once it is predicted to gain under 4 meV more in the first or 8 meV in the second, and that gain is counted. One that runs out of steps may have up to 50 meV left. The size correction (after Kumagai and Oba) uses a static permittivity of 10.3 to 10.7 by axis.", "The 4f electrons of Tm are held in the core, so any band edge, level or trapping that they would bring is left out.", "Only the nearest neighbours are listed, so longer bonds may be left out.", "A shallow level's depth isn't the hybrid's own, since the model takes its mass and permittivity from the study in r²SCAN.", "The remaining notes are on the crystal's structure and ground state.", "The gap in r²SCAN is typically 20 to 30% too narrow, by our tests."], "structure": {"cell": {"a": 5.78, "b": 5.853, "c": 10.44}, "sites": [["Mg", "4c", 0, 0.25, 0.1172], ["Si", "4c", 0, 0.25, 0.621], ["As", "4a", 0.2838, 0, 0.25], ["P", "4b", 0.25, 0.5452, 0]], "relaxed_in": "r²SCAN", "starting_structure": "a calculated one, made by putting other elements into a structure from the Materials Project or the Crystallography Open Database and relaxing it with the learned potential PET-OMat"}, "values": {"host_band_gap_eV": 1.89, "stable_charges": [1, 0], "transition_levels": [{"charges": "+1/0", "above_valence_band_eV": 1.85, "below_conduction_band_eV": 0.04, "kind": "shallow donor"}]}, "ground_state": {"method": "r²SCAN", "program": "our DFT code", "energy_above_hull_meV_per_atom": 5, "magnetic_order": "none"}, "notes_on_the_results": {"notes": ["VASP then ran HSE06 on three of the defect's structures and on the perfect cell, with the atoms held. Those are the states that were stable in r²SCAN or might become so, and the hybrid hasn't tested any other charge. The valence-band top is the perfect cell's highest level, moved by r²SCAN's step from its k-point to the true top, and the gap of 1.9 eV is HSE06's by our DFT code.", "As the Fermi level rises through the gap, the defect's charge goes from +1 to 0. (+1/0) is shallow: no deeper state of its electron was found, and a hydrogen-like model with a calculated band mass of 0.35 free-electron masses binds it by roughly 0.044 eV. No negative state was found to be stable in the gap (though the crossing (+1/−1) lies only 0.17 eV inside the conduction band).", "Counting from the valence-band top, the study from r²SCAN's energies, in the same gap, has (+1/0) shallow, about 0.044 eV from the conduction-band bottom by a hydrogen-like model.", "At a charge of +1, it has 2 P at 2.67 Å and 2 As at 2.76 Å, where Mg had 2 P at 2.56 Å and 2 As at 2.60 Å, and lies 0.3 Å off the site."]}, "run_times": {"this_property": ["Our DFT code, r²SCAN single point (8 atoms, 72 k-points): 10 s on 4 vCPUs (AMD EPYC).", "Our DFT code, HSE06 single point with band energies (8 atoms, 4×4×4 k-mesh, bands at 3 k-points): 42 s on 16 vCPUs (AMD EPYC).", "Our DFT code, r²SCAN single point with band energies (8 atoms, 5×5×5 k-mesh, bands at 4 k-points): 11 s on 4 vCPUs (AMD EPYC).", "Our DFT code, r²SCAN DFPT Γ-point phonons, permittivity and Born charges with their ground state (8 atoms, 96 k-points, further k-points of its own for the field's response): 31 s on 16 vCPUs (AMD EPYC).", "pydefect, finite-size charge corrections, 26 runs: 2 to 3 s each on 4 vCPUs (AMD EPYC), summing to 55 s.", "Its runs, timed or not, include those on the perfect crystal, and the semilocal search for the defect's structures."]}}